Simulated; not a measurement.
{"formula": "LaCuHf2N4", "space_group": "Cmcm", "property": "point defect", "of": {"defect": "O on N's site", "site": ["N", "4c", 0, 0.4417, 0.25]}, "method": {"name": "r²SCAN supercell at one k-point, searched from several starting structures in PBEsol, relaxed in VASP, given its energies by single points in our DFT code, corrected for its size, and set against HSE06's band edges", "program": "VASP 6.6.1 for the supercells' structures, with our DFT code for their energies, our DFT code for the band edges and the permittivity, and pydefect 0.10.1 for the correction", "known_error": "Twenty donors' levels were 0.15 eV from measured ones on average, but the seven deeper than 0.1 eV were 0.4 off and the worst 1.4; formation energies were 0.5 eV off for Schottky and Frenkel pairs, nearly all in halides, and a like calculation of neutral oxygen vacancies was 0.8 eV off. All those tests but the oxygen vacancies' had VASP's energies for the supercells, and not our DFT code's. The cells weren't relaxed again in our DFT code, which would usually change the energies only slightly."}, "notes": ["Charges from +1 to −1 were calculated, in a supercell of 80 atoms whose images lie 9.9 Å apart. There, at one mean-value k-point, away from Γ, VASP relaxed twelve defect structures with PBEsol, and then, with r²SCAN, the best at each charge that the defect held. A relaxation stops, often at its first step in the second functional, once it is predicted to gain under 4 meV more in the first or 8 meV in the second, and that gain is counted. One that runs out of steps may have up to 50 meV left. The size correction (after Kumagai and Oba) uses a static permittivity of 37 to 90 by axis, from our DFT code's perturbation theory with r²SCAN. That functional gives this crystal a direct gap of only 0.50 eV, so the permittivity is a rough one, from a coarse k-mesh that avoids the points of high symmetry. Of three sites it is on the one that is lowest at a charge of +1, by 0.03 and 0.05 eV in PBEsol. Its other charges were started only there, and on another site its levels may differ.", "Only the nearest neighbours are listed, so longer bonds may be left out."], "caution": "Some of these results are doubtful; see the notes after them.", "structure": {"cell": {"a": 3.302, "b": 10.955, "c": 11.208}, "sites": [["La", "4c", 0, 0.1028, 0.25], ["Cu", "4c", 0, 0.8375, 0.25], ["Hf", "8f", 0, 0.3657, 0.0556], ["N", "4a", 0, 0, 0], ["N", "4c", 0, 0.4417, 0.25], ["N", "8f", 0, 0.2634, 0.6051]], "relaxed_in": "r²SCAN", "starting_structure": "a calculated one from the Alexandria database"}, "values": {"host_band_gap_eV": 1.01, "stable_charges": [1, 0], "further_charges_may_be_stable": true, "transition_levels": [{"charges": "+1/0", "above_valence_band_eV": 1.0, "below_conduction_band_eV": 0.0, "kind": "shallow donor"}], "formation_energy_with_fermi_level_at_valence_band_top_eV": {"+1": 0.38, "0": 1.38}, "formation_energy_with_fermi_level_in_mid_gap_eV": 0.88, "growth_for_these_energies": {"chemical_potentials_from_elements_at_0_K_eV": {"O": -4.15, "N": -0.08}, "in_equilibrium_with": ["the phases into which the crystal would decompose, in its place", "solid LaN₂ from OQMD", "solid LaN from our own calculations", "solid La₂O₃ from the Materials Project"]}}, "ground_state": {"method": "r²SCAN", "program": "our DFT code", "energy_above_hull_meV_per_atom": 38, "magnetic_order": "none"}, "notes_on_the_results": {"notes": ["Aligned by the mean electrostatic potential, HSE06's valence-band top lies 0.56 eV below r²SCAN's, and its conduction-band bottom level with r²SCAN's, whose gap is 0.45 eV with the supercell's settings. These values leave out spin–orbit coupling, which hardly changes the ground state's gap. Unless it is said below, a deep level stays put while those edges move, so its depth changes by that edge's shift.", "The formation energies and levels are from single points in our DFT code with r²SCAN, at the same k-point, on the structures that VASP relaxed: the perfect cell's and the defect's at a charge of +1. The elements' energies are our DFT code's too, as the chemical potentials are. The structures, the spins, the orbitals that decide which states count and the band masses are VASP's. So are r²SCAN's own gap and band edges above.", "The level (+1/0) is shallow: no deeper state of its electron was found by a search that began in PBEsol, and a hydrogen-like model with a calculated band mass of 0.78 free-electron masses binds it by under 0.01 eV.", "At a charge of +1, it has 2 Cu at 2.13 Å, 2 La at 2.41 Å and 2 Hf at 2.44 Å, where N had 2 Cu at 2.01 Å, 2 Hf at 2.33 Å and 2 La at 2.42 Å.", "By these energies the crystal can't form from N₂ at 1000 K and 1 bar (−1.03 eV for N), so, of the growths that its competing phases allow, the one that needs the least of that gas is taken, whether or not it is the best. These energies put the crystal 38 meV per atom above its competing phases of other formulas, so it is taken as level with them, which narrows the chemical potentials' range or fixes them.", "At a charge of −1 the extra electrons spread widely from each of the search's usual starting structures that settled in PBEsol, whose conduction band lies too low. So four distorted starting structures were relaxed again at a k-point where that band lies 0.35 eV higher. None gave a settled structure with those electrons localised in the gap. A DX centre isn't ruled out.", "The remaining notes are on the crystal's structure and ground state.", "In r²SCAN, a gap as narrow as this crystal's is often half the real one, or less."]}, "run_times": {"this_property": ["Our DFT code, r²SCAN single point (16 atoms, 48 k-points): 12 s on 4 vCPUs (AMD EPYC).", "Our DFT code, HSE06 single point with band energies (16 atoms, 96 k-points, bands at 2 k-points): 3.9 min on 16 vCPUs (AMD EPYC).", "Our DFT code, r²SCAN single point with band energies (16 atoms, 96 k-points, bands at 4 k-points): 17 s on 4 vCPUs (AMD EPYC).", "Our DFT code, r²SCAN DFPT permittivity and Born charges with their ground state (16 atoms, 40 k-points): 3.6 min on 16 vCPUs (AMD EPYC).", "Our DFT code, r²SCAN DFPT Γ-point phonons with their ground state (16 atoms, 40 k-points): 23 min on 16 vCPUs (AMD EPYC).", "pydefect, finite-size charge corrections, 11 runs: 2 to 4 s each on 4 vCPUs, summing to 25 s.", "Our DFT code, r²SCAN single point, 2 runs (80 atoms, 1 k-point): 91 s and 2.1 min (charged cell) on 4 vCPUs (Intel Xeon).", "Its runs, timed or not, include those on the perfect crystal, and any on an element, but not those behind its hull of competing phases."]}}